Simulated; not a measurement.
{"formula": "Ba5Pd2Sn", "space_group": "I4/mcm", "property": "Mössbauer parameters", "of": {"nucleus": "119Sn"}, "method": {"name": "r²SCAN", "program": "dft", "known_error": "These runs use the DFT code's usual PAW data, as the ground state did."}, "notes": ["The parameters are for atoms at rest. Velocities are for the γ ray of 23.87 keV. The splitting has the sign of eQVzz, for the excited level's tabulated quadrupole moment Q of −132 mb (Stone, IAEA, INDC(NDS)-0833, 2021).", "The hyperfine field rests on the calculated magnetic order, leaves out its orbital and dipolar parts, and isn't given as a value. At Sb in Pd₂MnSb it was 15% too large (Phys. Rev. C 13, OSTI 7362589).", "The isomer shift is against CaSnO₃ or SnO₂, from the density at the nucleus by a straight line that is fitted to the measured shifts of 27 sites. How well it ranks similar crystals hasn't been tested.", "Spin–orbit coupling is left out, which can move the gradients at and beside Sn. In our tests it moved some heavy elements' by next to nothing, and Bi's in Bi₂Se₃ by over half.", "The gradients are those of the magnetic state, whose order, uneven filling of the orbitals or slight distortion can give a site a gradient or an asymmetry that the structure's symmetry forbids."], "caution": "The crystal's structure or ground state is in some doubt; see the notes after the results.", "structure": {"cell": {"a": 8.75, "c": 15.824}, "sites": [["Ba", "4c", 0, 0, 0], ["Ba", "16l", 0.1701, 0.6701, 0.1378], ["Pd", "8h", 0.3833, 0.8833, 0], ["Sn", "4a", 0, 0, 0.25]], "relaxed_in": "r²SCAN", "starting_structure": "a calculated one from the Alexandria database"}, "values": {"sites": {"Sn": {"isomer_shift_mm_per_s": 1.93, "quadrupole_splitting_mm_per_s": 0.06, "Vzz_1e21_V_per_m2": -0.74, "asymmetry": 0, "Vzz_axis": "along c (towards a neighbouring Ba)", "contact_hyperfine_field_T": null}}}, "ground_state": {"method": "r²SCAN", "program": "dft", "energy_above_hull_meV_per_atom": 21, "magnetic_order": "ferromagnetic", "kind_of_order_is_decided_in_this_method": false}, "notes_on_the_results": {"notes": ["At Sn the calculation gives a contact hyperfine field of +1.4 T, counted as positive along the crystal's net spin moment.", "The remaining notes are on the crystal's structure and ground state.", "The magnetic order is undecided, since a rougher run with opposed spins, which are slight within the atomic spheres, ended near or below parallel spins and wasn't followed up. DFT often gives a metal weak moments that the real one lacks, so this one's may not be real."]}, "run_times": {"this_property": ["r²SCAN single point with electric field gradients (16 atoms, 392 k-points, spin-polarised): 2.6 min on 16 vCPUs (Intel Xeon).", "r²SCAN single point with electric field gradients on a coarser k-mesh as a check (16 atoms, 144 k-points, spin-polarised): 2.9 min on 4 vCPUs (Intel Xeon).", "Together these used 54 vCPU-minutes."]}}